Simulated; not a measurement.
{"step": "AlH2(acac)* → AlH2* + acac*", "abbreviations": {"acac": "acetylacetonate, C5H7O2"}, "face": "Ru(0001)", "about": "Part of a network of reactions for the thermal atomic layer deposition of Ru on itself. The slab was cut from the crystal at rev-vdW-DF2's lattice (a = 2.711, c = 4.276 Å), and is 6.4 Å thick, with its lowest 50% of atoms held. In rev-vdW-DF2's tests of this slab with Cl, CO and an adatom, a finer k-mesh than the energies' moved an energy of adsorption by up to 0.01 eV (0.5%), a wider cell (where the site was the same) by 0.01 eV (0.6%), and more held layers by 0.07 eV (3.3%), where the percentages are of those energies' mean size.", "method": "Plane-wave PAW DFT in our DFT code. rev-vdW-DF2 made the structures and vibrations, from starts that learned potentials proposed, and r²SCAN+rVV10, optB88-vdW and RPBE are single points on those structures. optB88-vdW is close kin to rev-vdW-DF2, so their agreement shows little, and RPBE has no dispersion, so it binds large fragments too weakly. A star marks what is adsorbed. Each fragment is alone in its cell on a clean face, where a film that grows is crowded and rough. Energies are electronic, with no zero-point energy unless they say so. The slab is Ru64, with its lowest 32 atoms held, in a cell of 1.02 nm² by 27.5 Å, with a dipole correction. Its k-mesh is 2×2 shifted for structures and 3×3 shifted for energies, which are extrapolated from a Gaussian smearing of 0.2 eV. Each energy had a search for lower electronic states. rev-vdW-DF2's also tested for a magnet, and the other methods have spin only where it found one. Wavenumbers are with the slab held still, so by the reduced mass the stretch of a bond to one of its atoms is too low, by up to about half where that atom is much the lighter. Reactants and products are each at their lowest found, and apart, from runs that aren't among those timed here. Free molecules and solids were relaxed in rev-vdW-DF2 too, in cells and meshes of their own, and each method has one cutoff for them and the slab. Atoms count as bonded within 1.22 times the sum of their covalent radii plus 0.1 Å, and hollows of different stacking aren't told apart.", "search": "The learned potential PET-MAD began 32 scans, and refined the lowest, which it also tried at 24 other places. Another learned potential climbed from 32 copies of the lowest tops. DFT tried 2 of the lowest paths, and a lower one may exist. Moves between sites and conformers are taken to be faster than the step. One calculator jumped between all these structures, which is the likely cause of any warning on its trajectory's energy.", "known_errors": ["Against 15 barriers of small molecules on Ru, Rh, Ir and NiAl, derived from measurements (three are those of functionals that match molecular beams, one of them RPBE), the mean absolute error was 0.41 eV (46% of the mean size) in rev-vdW-DF2, 0.50 (55%) in r²SCAN+rVV10, 0.35 (39%) in optB88-vdW and 0.16 (18%) in RPBE. On average rev-vdW-DF2 put the 7 from the gas 0.56 eV (77%) too low, the 5 splittings on the surface 0.29 eV (31%) too low and the 3 recombinations 0.28 eV (22%) too high. In rev-vdW-DF2, 29 differences between them of over 0.2 eV (0.87 on average) were 58% off, and 86% had the right sign. So rev-vdW-DF2 missed our pass mark (0.2 eV and 25%, with differences under 50% off and 85% right in sign). RPBE met it. Trends between faces are barely tested. No measured case had a halogen, a precursor or a large ligand, or was on Mo or a silicide.", "In all 26 whole reactions that were checked against tabulated enthalpies (of metal halides, carbonyls and RuO₄), all four methods put the way from the gaseous precursor to the film too far uphill, by a mean 1.6 to 1.9 eV a molecule (47% to 57% of the mean size). Their spread doesn't show this error, and how it's shared among the steps is unknown.", "A random 162 steps were searched again on PET-MAD alone, about three times as hard and from another seed. In rev-vdW-DF2 its top was over 0.1 eV lower (about 14% of a typical barrier) in 24, and that much higher in 11. Only 10 of the lower ones were converged saddles that lead to the products, and those were at most 0.5 eV lower.", "As a test of the program alone, VASP made r²SCAN+rVV10 single points on the same structures for 1099 steps of smaller fragments without spin. Its barriers differed from our DFT code's by a mean 0.004 eV (0.6% of their mean size), and by at most 0.03."], "outcome": "The top is a saddle that was converged on DFT's forces, with a negative curvature along its mode. DFT relaxations from its two sides gave the structures before and after it. Those could stop at 0.05 eV/Å, so either may be a shelf and no true minimum.", "top_above_the_reactants_eV": {"rev-vdW-DF2": 1.7, "r²SCAN+rVV10": 1.77, "optB88-vdW": 1.86, "RPBE": 2.72, "range": "1.02 eV, 51% of their mean size (0.16 eV without RPBE)"}, "top_above_the_free_molecule_eV": {"rev-vdW-DF2": -1.74, "r²SCAN+rVV10": -2.25, "optB88-vdW": -1.47, "RPBE": 0.55, "range": "2.80 eV, 186% of their mean size (0.78 eV without RPBE)", "signs": "differ, but only by RPBE's"}, "reaction_energy_eV": {"rev-vdW-DF2": 1.03, "r²SCAN+rVV10": 1.11, "optB88-vdW": 1.17, "RPBE": 1.93, "range": "0.90 eV, 69% of their mean size (0.14 eV without RPBE)", "signs": "agree"}, "rates": {"about": "By transition-state theory, at kT/h over the highest in free energy of the top and the two sides, with no tunnelling, diffusion or count of equivalent paths. Where two fragments meet, a constant is per site, and is to be multiplied by both coverages. The adsorbate's atoms vibrate harmonically on a rigid slab, with imaginary modes and those under 50 cm⁻¹ raised to that, which understates the entropy of what is loosely bound.", "°C": [200, 300, 400], "forward": {"rev-vdW-DF2_zero_point_change_to_the_top_eV": -0.12, "rev-vdW-DF2_prefactor_over_the_top_at_300_°C_per_s": "7.8e+11", "log10_rate_constant_per_s": {"rev-vdW-DF2": [-5.0, -2.0, 0.1], "r²SCAN+rVV10": [-5.8, -2.6, -0.4], "optB88-vdW": [-6.7, -3.4, -1.1], "RPBE": [-15.8, -10.9, -7.5], "range": [10.8, 8.9, 7.6], "range_without_RPBE": [1.7, 1.4, 1.2]}}, "backward": {"rev-vdW-DF2_zero_point_change_to_the_top_eV": -0.04, "rev-vdW-DF2_prefactor_over_the_top_at_300_°C_per_s": "1.7e+13", "log10_rate_constant_per_s": {"rev-vdW-DF2": [6.5, 7.7, 8.5], "r²SCAN+rVV10": [6.6, 7.8, 8.6], "optB88-vdW": [6.3, 7.5, 8.4], "RPBE": [5.2, 6.6, 7.6], "range": [1.4, 1.2, 1.0], "range_without_RPBE": [0.3, 0.3, 0.2]}}, "from_the_gas": {"about": "Of an ideal gas that is trapped at every collision, and then either leaves or takes this step, on 15 sites a nm².", "collisions_per_site_and_s_at_10_Pa": [7100.0, 6500.0, 6000.0], "log10_chance_per_collision": {"rev-vdW-DF2": [0.0, 0.0, 0.0], "r²SCAN+rVV10": [0.0, 0.0, 0.0], "optB88-vdW": [0.0, 0.0, 0.0], "RPBE": [-11.6, -10.6, -9.8], "range": [11.6, 10.6, 9.8], "range_without_RPBE": [0.0, 0.0, 0.0]}}}, "in_rev-vdW-DF2": {"apart": {"AlH2(acac)*": "Al to 3 Ru; O to 1 Ru; H to 1 Ru (×2)", "AlH2*": "Al to 3 Ru; H to 1 Ru", "acac*": "C to 1 Ru (×2); O to 2 Ru (×2); C to 2 Ru"}, "along_the_path": {"before": {"eV_against_the_top_on_the_structures_mesh": -1.11, "parting_Al1–O15_Å": 1.73, "bonded": "Al to 3 Ru; O to 1 Ru; C to 1 Ru (×2); H to 1 Ru (×2)"}, "top": {"eV_against_the_top_on_the_structures_mesh": 0.0, "parting_Al1–O15_Å": 2.43, "bonded": "Al to 3 Ru; O to 1 Ru (×2); C to 1 Ru (×2); H to 1 Ru (×2)"}, "after": {"eV_against_the_top_on_the_structures_mesh": -0.26, "parting_Al1–O15_Å": 3.48, "bonded": "Al to 3 Ru; H to 1 Ru (×3); O to 1 Ru (×2); C to 1 Ru"}}, "at_the_top": {"bonds_to_the_slab_Å": {"Al1–Ru(s)": [2.45, 2.46, 2.67], "O7–Ru(s)": [2.05], "C8–Ru(s)": [2.25], "C10–Ru(s)": [2.34], "O15–Ru(s)": [2.13], "H16–Ru(s)": [1.69], "H17–Ru(s)": [1.69]}, "own_bonds_Å": {"C2–C6": 1.51, "C6–O7": 1.31, "C6–C8": 1.43, "C8–C10": 1.47, "C10–C11": 1.51, "C10–O15": 1.31, "Al1–H16": 1.91, "Al1–H17": 1.94}, "bader_charge_e": -0.15, "bader_charges_e": {"Al1": 1.45, "C2": -0.0, "C6": 0.65, "O7": -1.06, "C8": -0.14, "C10": 0.62, "C11": 0.0, "O15": -1.13}, "work_function_eV": {"clean": 5.3, "with_it": 4.17}, "d_band_centre_of_the_bonded_atoms_when_clean_eV": -1.46, "largest_move_of_a_slab_atom_Å": 0.12, "wavenumbers_cm-1": "135i 63 85 96 101 129 210 214 234 242 259 273 282 321 351 399 427 443 488 502 570 584 593 667 784 855 869 949 969 977 979 1116 1178 1287 1317 1341 1351 1358 1394 1398 1412 1422 1628 1643 2725 2890 2935 2953 2999 3032 3050", "structure_Å": "Al1 0.00 0.00 1.92; C2 6.26 -0.31 2.88; H3 6.78 -1.09 2.26; H4 6.04 -0.81 3.84; H5 6.95 0.53 3.02; C6 4.94 0.10 2.27; O7 4.10 -0.88 2.04; C8 4.56 1.48 2.26; H9 5.27 2.18 2.72; C10 3.16 1.92 2.26; C11 2.86 3.24 2.95; H12 2.92 3.06 4.05; H13 1.85 3.59 2.72; H14 3.59 4.03 2.70; O15 2.18 1.05 2.20; H16 1.37 -1.30 1.63; H17 -0.30 1.90 1.66; Ru(s) 1.11 -1.02 -0.02; Ru(s) -0.33 1.51 0.01; Ru(s) -1.65 -0.96 0.06; Ru(s) 3.79 -0.97 0.01; Ru(s) 5.14 1.41 0.09; Ru(s) 2.37 1.43 0.11"}}, "notes": ["No barrier was sought between the gas and its adsorbed state."], "run_times": ["a search for a fragment's poses with the learned potential PET-MAD (81 atoms): 1,104 s on 16 vCPUs (Intel Xeon).", "a search for a step's saddles with the learned potential PET-MAD (81 atoms): 2,066 s on 16 vCPUs (AMD EPYC).", "rev-vdW-DF2 search for a saddle and its ends in our DFT code, with the learned potential PET-MAD choosing the steps (81 atoms): 915 s on 16 vCPUs (AMD EPYC).", "rev-vdW-DF2 relaxation of a slab in our DFT code (64 atoms): 29 s on 16 vCPUs (AMD EPYC).", "rev-vdW-DF2 single point on a slab in our DFT code, with a search for lower electronic states, 3 runs (64 to 81 atoms): 17 to 739 s each on 16 vCPUs (AMD EPYC, Intel Xeon).", "r²SCAN+rVV10 single point on a slab in our DFT code, with a search for lower electronic states, 2 runs (64 to 81 atoms): 195 to 447 s each on 16 vCPUs (AMD EPYC, Intel Xeon).", "optB88-vdW single point on a slab in our DFT code, with a search for lower electronic states, 2 runs (64 to 81 atoms): 38 to 59 s each on 16 vCPUs (AMD EPYC).", "RPBE single point on a slab in our DFT code, with a search for lower electronic states, 2 runs (64 to 81 atoms): 31 to 110 s each on 16 vCPUs (AMD EPYC, Intel Xeon).", "searches for saddles and their ends with a learned potential, and not DFT (81 atoms): 25 s on one shared H100.", "rev-vdW-DF2 force constants of an adsorbate by finite differences in our DFT code, 3 runs (81 atoms): 552 to 775 s each on 16 vCPUs (AMD EPYC, Intel Xeon)."]}